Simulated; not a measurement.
{"formula": "C14H16CuN2O6", "space_group": "P2_1/c", "property": "relaxed structure and formation energy", "method": {"name": "r²SCAN+rVV10", "program": "dft", "known_error": "On molecular and organic crystals with hydrogen in our tests, none with a Hubbard U, it put 14 formation energies 0.1 eV per atom below their measured enthalpies, and made volumes 5% too small, on average. Its competing phases and elements may have used any of our builds. Put on one zero, their energies agreed within 0.13 meV per atom in nine of ten, but about one magnetic run in fifty ended in another state."}, "notes": ["The hull is built from a list of measured and predicted phases of these elements, in the same method. Most of those were relaxed by a learned potential and then loosely by DFT, which in a few left the potential's cell as it was.", "In our tests the cohesive energies of 22 transition metals missed by 0.4 eV per atom on average, and a compound carries its elements' errors in proportion.", "The formation energy leaves out zero-point energy, which matters with so much hydrogen.", "An organic compound can lie far above the hull and still keep, since its bonds change only over high barriers.", "The groups are judged by their atoms' distances, and leave out bonds to metals.", "A label such as H1 counts that element's sites, in the structure's order.", "The formation energy is relative to N₂ molecules, H₂ molecules, fcc Cu, graphite and O₂ molecules.", "Our list of phases has no other structure of this formula, so none was compared.", "r²SCAN binds monovalent Cu in oxides too weakly against divalent Cu and the metal, by about 0.1 eV for each Cu atom in our test against measurement. So it makes Cu₂O unstable against CuO and Cu, though the real one is stable.", "Without a U, the gap in r²SCAN+rVV10 of a compound with moments on an open d shell can be several times too narrow.", "r²SCAN+rVV10 can choose the wrong magnetic order, or give one to a crystal that really has none."], "caution": "Some of these results are doubtful; see the notes after them.", "values": {"formation_energy_eV_per_atom": -0.381, "energy_above_hull_meV_per_atom": 173, "cohesive_energy_eV_per_atom": 4.9, "band_gap_eV": 1.73, "gap_is_direct": true, "least_direct_gap_eV": 1.73, "density_g_per_cm3": 1.76, "volume_Å3_per_atom": 8.98, "magnetic_order": "antiferromagnetic", "kind_of_order_is_decided_in_this_method": false, "net_moment_μB_per_formula_unit": 0.0, "covalent_groups_of_non_metals_per_formula_unit": {"C7H6NO2": 2, "H2O": 2}, "dimensions_of_bonding": 2, "is_polar": false, "nearest_neighbours_Å": {"H–O": 0.98, "H–C": 1.08, "C–O": 1.25, "N–C": 1.34, "C–C": 1.38, "N–Cu": 2.0}, "neighbours": {"N": "2 C at 1.34 Å (119° apart) and 1 Cu at 2.00 Å", "H1 and H2": "1 O at 0.98 Å, facing 1 O at 1.82 to 1.83 Å (O–H···O 156 to 167°)", "H3, H4, H5, H6, H7 and H8": "1 C at 1.08 to 1.10 Å", "Cu": "2 N at 2.00 Å and 4 O (2 at 2.00 and 2 at 2.38 Å) [CuN₂O₄ octahedron, uneven bonds, angles 84 to 96°]", "C1": "2 O at 1.25 and 1.26 Å (126° apart) and 1 C at 1.53 Å", "C2": "2 H at 1.09 and 1.10 Å (108° apart) and 2 C at 1.50 and 1.53 Å (C–C–C 114°)", "C3 and C4": "1 H at 1.08 Å, 1 N at 1.34 Å and 1 C at 1.39 Å (N–C–C 122 to 123°)", "C5 and C7": "1 H at 1.08 Å and 2 C at 1.38 to 1.40 Å (C–C–C 119°)", "C6": "3 C (1 at 1.39, 1 at 1.40 and 1 at 1.50 Å)", "O1": "1 C at 1.25 Å", "O2": "2 H at 0.98 Å (110° apart) and 1 Cu at 2.38 Å", "O3": "1 C at 1.26 Å and 1 Cu at 2.00 Å (C–O–Cu 127°)"}, "lowest_mixture_of_other_formulas": [{"formula": "C", "share_of_atoms": 0.346}, {"formula": "H2O", "space_group": "R-3", "share_of_atoms": 0.231, "formation_energy_eV_per_atom": -1.067, "structure_is_from": "the Materials Project"}, {"formula": "(NH4)2CO3·H2O", "space_group": "Pnma", "share_of_atoms": 0.218, "formation_energy_eV_per_atom": -0.855, "structure_is_from": "OQMD"}, {"formula": "NH3·H2O", "space_group": "Pbca", "share_of_atoms": 0.179, "formation_energy_eV_per_atom": -0.675}, {"formula": "Cu", "share_of_atoms": 0.026}], "energy_above_that_mixture_meV_per_atom": 173}, "structure": {"cell": {"a": 9, "b": 8.404, "c": 11.555, "beta": 126.73}, "sites": [["N", "4e", 0.2471, 0.0674, 0.0545], ["H", "4e", 0.0258, 0.1454, 0.2073], ["H", "4e", 0.1046, 0.5134, 0.8021], ["H", "4e", 0.1287, 0.1755, 0.8581], ["H", "4e", 0.158, 0.0288, 0.6367], ["H", "4e", 0.2901, 0.0431, 0.5697], ["H", "4e", 0.279, 0.7057, 0.3404], ["H", "4e", 0.3847, 0.5335, 0.7561], ["H", "4e", 0.4281, 0.2287, 0.4173], ["Cu", "2a", 0, 0, 0], ["C", "4e", 0.1463, 0.6787, 0.0266], ["C", "4e", 0.2535, 0.5356, 0.1242], ["C", "4e", 0.2584, 0.1508, 0.9616], ["C", "4e", 0.403, 0.0333, 0.1853], ["C", "4e", 0.4119, 0.6668, 0.3693], ["C", "4e", 0.4226, 0.5803, 0.2713], ["C", "4e", 0.4267, 0.2031, -0.0038], ["O", "4e", 0.1068, 0.6812, 0.9024], ["O", "4e", 0.1162, 0.0597, 0.2422], ["O", "4e", 0.1023, 0.7165, 0.5795]], "relaxed_in": "r²SCAN+rVV10", "before_relaxation": {"source": "a measured one from the Crystallography Open Database", "space_group": "P2_1/c", "cell": {"a": 9.067, "b": 8.602, "c": 11.839, "beta": 127.33}, "sites": [["N", "4e", 0.2498, 0.0766, 0.0596], ["H", "4e", 0.0474, 0.1365, 0.219], ["H", "4e", 0.1051, 0.5095, 0.7941], ["H", "4e", 0.1561, 0.1767, 0.8789], ["H", "4e", 0.1709, 0.0136, 0.6281], ["H", "4e", 0.2932, 0.0163, 0.5756], ["H", "4e", 0.2952, 0.6987, 0.338], ["H", "4e", 0.3956, 0.5115, 0.7509], ["H", "4e", 0.4378, 0.2386, 0.4415], ["Cu", "2a", 0, 0, 0], ["C", "4e", 0.1462, 0.6864, 0.0237], ["C", "4e", 0.2535, 0.5482, 0.1199], ["C", "4e", 0.2635, 0.155, 0.9693], ["C", "4e", 0.4046, 0.0449, 0.1883], ["C", "4e", 0.4103, 0.6698, 0.3628], ["C", "4e", 0.4214, 0.592, 0.2669], ["C", "4e", 0.4319, 0.2049, 0.0056], ["O", "4e", 0.0979, 0.684, 0.9003], ["O", "4e", 0.1093, 0.053, 0.2405], ["O", "4e", 0.1091, 0.7068, 0.5762]]}}, "measured": ["Measured at 298 K: a = 9.067 Å, b = 8.602 Å, c = 11.839 Å and β = 127.33° (Qin et al., Acta Crystallographica E, 2007; COD 2213547). The relaxed volume is 4.6% smaller. In the measured cell, the relaxed fractional coordinates put every atom but H within 0.13 Å of its measured place, and every H within 0.26 Å. A measured place of H is often rough, above all where it was found with X-rays, which hardly see H and put it too near the atom that it is bonded to."], "notes_on_the_results": {"notes": ["DFT reaches this structure both by itself and after a learned potential has taken the relaxation's first steps. No distortion of lower symmetry was looked for, except any that an order of spins or orbitals brings, so the crystal may be unstable against one.", "The strongest bonds, judged by their lengths, form layers, and the shortest contact between those is H–O at 1.82 Å. Between atoms other than H it is O–O at 2.78 Å.", "The magnetic order is undecided, since the lowest states are too close to rank with confidence. The spins lie 7.1 Å or more apart and hardly couple, so they would be paramagnetic at all but the lowest temperatures.", "The band gap is direct, at the zone-boundary point k = (0, 0, 0.5). The valence bands are as high at the zone-boundary point k = (0.5, 0.5, −0.5), to within 0.01 eV. Here k is in the reciprocal axes of the conventional cell."]}, "run_times": {"relaxation_and_ground_state": ["The learned potential PET-MAD, first guess at the structure, which DFT may not use (78 atoms): 22 s on 4 vCPUs (Intel Xeon).", "r²SCAN+rVV10 single point, 10 runs: from 9 s (78 atoms, 12 k-points, light settings) to 26 s (156 atoms, 9 k-points, spin-polarised, light settings) on 16 vCPUs (AMD EPYC), summing to 3.1 min.", "r²SCAN+rVV10 relaxation, 5 runs (78 atoms, spin-polarised): from 27 s (18 k-points, 2 steps) to 87 s (18 k-points, 13 steps) on 16 vCPUs (AMD EPYC), summing to 4.5 min.", "r²SCAN+rVV10 single point with band energies, 2 runs (78 atoms, 60 k-points, spin-polarised): 74 s (bands at 33 k-points) and 1.7 min (bands at 69 k-points) on 16 vCPUs (AMD EPYC).", "Together these used 2.8 vCPU-hours."]}}